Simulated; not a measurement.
{"formula": "SrCd2Sb2", "space_group": "P-3m1", "property": "relaxed structure and ground state", "method": {"name": "vdW-DF2", "program": "VASP 6.6.1", "in_general": "The crystal is relaxed with density functional theory in VASP, a plane-wave PAW code, using vdW-DF2, a nonlocal van der Waals functional, with spin. DFT starts from a learned potential's guess (PET-MAD or PET-OMat) where that lies near the starting structure, and from the starting structure too where the guess goes far. A few collinear magnetic orders are tried wherever a moment survives, and the relaxation keeps the starting symmetry unless such an order lowers it. All this is at 0 K, for perfectly ordered crystals, without zero-point energy, spin–orbit coupling or a Hubbard U. VASP gives the energies, forces and stresses, and our own optimiser moves the atoms and the cell, with the stress corrected for the finite cutoff."}, "values": {"volume_Å3_per_atom": 34.36, "density_g_per_cm3": 5.37, "formation_energy_eV_per_atom": -0.507, "band_gap_eV": 0.0, "magnetic_order": "none"}, "structure": {"cell": {"a": 4.946, "c": 8.111}, "sites": [["Sr", "1a", 0, 0, 0], ["Cd", "2d", "1/3", "2/3", 0.3655], ["Sb", "2d", "1/3", "2/3", 0.753]], "relaxed_in": "vdW-DF2", "starting_structure": "a measured one from the Crystallography Open Database", "before_relaxation": {"space_group": "P-3m1", "cell": {"a": 4.709, "c": 7.822}, "sites": [["Sr", "1a", 0, 0, 0], ["Cd", "2d", "1/3", "2/3", 0.3692], ["Sb", "2d", "1/3", "2/3", 0.7492]]}}, "measured": ["Measured at an unlisted temperature: a = 4.709 Å and c = 7.822 Å (Zeitschrift für Naturforschung B 33, 382, 1978; COD 7221362). The relaxed volume is 14.4% larger. In the measured cell, the relaxed fractional coordinates put every atom within 0.03 Å of its measured place."], "notes_on_the_results": {"notes": ["Relaxed SrCd₂Sb₂: space group P-3m1, 5 atoms in the primitive cell, 34.36 Å³ per atom, 5.37 g/cm³", "Neighbours: Sr has 6 Sb at 3.49 Å and 6 Cd at 4.12 Å. Cd has 4 Sb (3 at 3.01 and 1 at 3.14 Å), 3 Cd at 3.59 Å and 3 Sr at 4.12 Å. Sb has 4 Cd (3 at 3.01 and 1 at 3.14 Å) and 3 Sr at 3.49 Å.", "Formation energy: −0.507 eV per atom, from fcc Sr (space group Fm-3m), hcp Cd (space group P6_3/mmc) and rhombohedral Sb (space group R-3m).", "Magnetism: no moments. No lower state came from starting with parallel spins.", "Band gap (vdW-DF2): none, as the valence and conduction bands overlap, by at least 0.38 eV. The density of states at the Fermi level, averaged over about 0.1 eV, is 0.05 per eV per atom."]}, "run_times": {"this_calculation": ["VASP, vdW-DF2 single point, 4 runs (5 atoms): from 24 s (196 k-points, light settings) to 1.7 min (320 k-points) on 16 vCPUs (AMD EPYC), summing to 4.1 min.", "The learned potential PET-OMat, finite-difference Hessian to precondition DFT's relaxation, 2 runs (5 atoms): 9 to 10 s each on 4 vCPUs (AMD EPYC).", "VASP, vdW-DF2 relaxation, 2 runs (5 atoms): 81 s (144 k-points, 3 steps) and 2.5 min (75 k-points, 4 steps) on 16 vCPUs (AMD EPYC).", "VASP, vdW-DF2 single point with band energies (5 atoms, 320 k-points, bands at 448 k-points): 8.6 min on 16 vCPUs (AMD EPYC).", "Together these used 4.4 vCPU-hours."]}}